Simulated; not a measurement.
{"formula": "Mg8Pt2Zn", "space_group": "Immm", "property": "optical response and colour of a metal", "method": {"name": "r²SCAN", "program": "dft", "known_error": "In our tests on 21 metals, its reflectance near 633 nm missed the measured one by 4 percentage points in the median, but by 19 to 28 in copper, TiN and AuAl₂, and in an earlier test by 38 in VN."}, "notes": ["The spectrum is that of independent particles, without local fields or spin–orbit coupling. The free electrons' damping isn't calculated, but taken as 0.1 eV. The transitions between bands are smeared by 0.1 eV, and their lifetimes, which would smooth peaks and dips, are left out.", "A reflectance is a flat surface's at normal incidence, and the colour is that of its mirror reflection in daylight. They and ε are means over polarisations. The film is free-standing and has that mean ε, and the sunlight is AM1.5G. The sphere is far smaller than the wavelength, and a value for a range is a mean over photon energy. The dip is the lowest clear local minimum from 390 to 750 nm, and its place is only rough.", "The lowest plasmon is taken as the first energy at which ε₁ rises through zero with an ε₂ under 2, or under 5 if that zero is sharp. The strongest peak of energy loss can lie far higher. Over 8 eV ε₁ often grazes zero, so the plasmon can be many eV wide, and another zero could have counted. Its energy hasn't been tested against measurement."], "structure": {"cell": {"a": 4.427, "b": 7.353, "c": 12.602}, "sites": [["Mg", "4g", 0, 0.313, 0], ["Mg", "4i", 0, 0, 0.1484], ["Mg", "8l", 0, 0.216, 0.3384], ["Pt", "4j", 0.5, 0, 0.3084], ["Zn", "2b", 0, 0.5, 0.5]], "relaxed_in": "r²SCAN", "starting_structure": "a calculated one from the Alexandria database"}, "values": {"unscreened_plasma_energy_of_free_electrons_eV": 5.5, "least_unscreened_plasma_energy_over_polarisations_eV": 4.71, "polarisation_of_plasmon_and_onset": "along a", "lowest_plasmon_eV": 12.21, "interband_onset_eV": null, "reflectance_percent": {"450 nm": 69, "550 nm": 66, "633 nm": 66, "650 nm": 67}, "permittivity_at_633_nm": {"ε1": -11, "ε2": 17}, "dip_in_reflectance": {"wavelength_nm": 580, "reflectance_percent": 65}, "interband_ε2": {"0.5 eV": 119, "0.75 eV": 74, "1 eV": 38, "1.25 eV": 26, "1.5 eV": 19, "2 eV": 17, "3 eV": 9.0, "5 eV": 2.6}, "plasmonic_quality_−ε1/ε2_at_633_nm": 0.67, "colour_CIELAB": {"L*": 85, "a*": 0, "b*": -2, "C*": 2}, "sunlight_absorbed_by_an_opaque_piece_percent": 26, "daylight_through_a_10_nm_film_percent": 23, "width_of_hyperbolic_range_eV": 0.0, "absorption_of_a_small_sphere_in_water_um2_per_um3": {"400 to 700 nm": 16, "700 to 1350 nm": 3.6}, "mean_interband_ε2_from_800_to_2500_nm": 50}, "ground_state": {"method": "r²SCAN", "program": "dft", "energy_above_hull_meV_per_atom": 37, "magnetic_order": "none"}, "notes_on_the_results": {"notes": ["The free electrons' plasma energy is 5.50 eV (6.4 along a, 5.3 along b and 4.7 along c). The plasmon is given for light polarised along a, where the crystal conducts best. With the transitions between bands, the lowest plasmon lies at 12.21 eV, where that polarisation's ε₁ rises through zero and ε₂, with the free electrons' part, is 0.75.", "For light polarised along a, the ε₂ of the transitions between bands is already over 1 at 0.3 eV, the lowest energy that is looked at, so no onset is given. A clear window, in which it stays under 1 just above the plasmon, is looked for only where the plasmon lies under 5 eV.", "At 633 nm, depending on the polarisation, it reflects 63% along a, 65% along b and 71% along c, a contrast of 8 points.", "The absorption of a small sphere of it in water has no strong, clear peak between 0.5 and 5 eV, but rises to 197 μm² per μm³ by 5 eV. The sphere's plasmon needs ε₁ near −3.5 and a small ε₂."]}, "run_times": {"this_property": ["r²SCAN single point with independent-particle optics (11 atoms, 300 k-points, 150-point k-mesh for the optics, 136 bands, k·p interpolation between the k-points): 1.7 min on 4 vCPUs (AMD EPYC)."]}}